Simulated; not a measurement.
{"formula": "MgTe", "space_group": "R-3m", "property": "infrared spectrum", "method": {"name": "r²SCAN+rVV10, from the harmonic vibrations at Γ and the Born charges, with the response to a field in r²SCAN", "program": "dft", "known_error": "In our tests of r²SCAN on 200 measured infrared and Raman lines of 41 crystals, half of the frequencies were within 1.6% and nine in ten within 7%, soft ones worst, but no intensity was compared with a measurement."}, "notes": ["By symmetry, the optical modes are 2A1g + 2Eg, seen in Raman spectra alone; and A2u + Eu, seen in infrared spectra alone.", "Only a few kinds of bond are examined in naming a mode's motion, so it may also stretch others.", "The lines are at their harmonic, transverse frequencies. Stability away from Γ wasn't calculated. Intensities are areas, averaged over directions and for a mole of the formula as it's written. A relative one has the largest as 100, and is null where symmetry forbids the line. Brackets give the direction of the field that is absorbed. Only the main shares of the kinetic energy are given.", "The values leave out spin–orbit coupling.", "The remaining notes are on the crystal's structure and ground state.", "The gap in r²SCAN+rVV10 is typically 20 to 30% too narrow, by our tests.", "With spin–orbit coupling a gap in r²SCAN+rVV10 is usually too narrow, so it needn't be nearer the real one than the gap without."], "caution": "The crystal's structure or ground state is in some doubt; see the notes after the results.", "values": {"infrared_active_lines": 2, "strongest_line_cm-1": 248, "its_intensity_km_per_mol": 365, "total_intensity_km_per_mol": 440, "highest_polar_longitudinal_frequency_cm-1": 298, "lines": [{"frequency_cm-1": 63, "symmetry": "Eg", "relative_intensity": null, "raman_active": true, "kinetic_energy": "Te 89%"}, {"frequency_cm-1": 106, "symmetry": "A1g", "relative_intensity": null, "raman_active": true, "kinetic_energy": "Te 98%"}, {"frequency_cm-1": 203, "symmetry": "A1g", "relative_intensity": null, "raman_active": true, "kinetic_energy": "Mg 98%", "motion": "stretches Mg–Te"}, {"frequency_cm-1": 230, "symmetry": "A2u (∥ c)", "relative_intensity": 21, "raman_active": false, "kinetic_energy": "Mg 84%, Te 16%", "motion": "stretches Mg–Te"}, {"frequency_cm-1": 248, "symmetry": "Eu (⊥ c)", "relative_intensity": 100, "raman_active": false, "kinetic_energy": "Mg 84%, Te 16%", "motion": "stretches Mg–Te"}, {"frequency_cm-1": 258, "symmetry": "Eg", "relative_intensity": null, "raman_active": true, "kinetic_energy": "Mg 89%", "motion": "stretches Mg–Te"}]}, "measured": ["Measured on MgTe (phase not stated): zone-centre LO phonon 292 cm⁻¹ (300 K, Raman spectroscopy)."], "structure": {"cell": {"a": 4.633, "c": 21.358}, "sites": [["Mg", "6c", 0, 0, 0.1173], ["Te", "6c", 0, 0, 0.2526]], "relaxed_in": "r²SCAN+rVV10", "starting_structure": "a calculated one from the Alexandria database"}, "ground_state": {"method": "r²SCAN+rVV10", "program": "dft", "energy_above_hull_meV_per_atom": 71, "magnetic_order": "none"}, "notes_on_the_results": {"notes": ["The Born charges, as means over directions and each element's atoms, are 1.72 for Mg and −1.72 for Te. A line's dipole needn't follow from the mean Born charges, since their principal values run from 1.25 to 1.96 for Mg and from −1.96 to −1.25 for Te.", "The remaining notes are on the crystal's structure and ground state.", "The crystal lies 71 meV per atom above another structure of this formula, a measured one (COD 1538744) in space group P6_3mc."]}, "run_times": {"this_property": ["r²SCAN+rVV10 finite-difference Γ-point phonons with their ground state (4 atoms, 108 k-points): 15 s on 16 vCPUs (Intel Xeon).", "r²SCAN DFPT permittivity and Born charges with their ground state (4 atoms, 108 k-points, further k-points of its own for the field's response): 78 s on 4 vCPUs (Intel Xeon).", "Together these used 9.2 vCPU-minutes."]}}